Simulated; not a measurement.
{"formula": "ScFe4Zn", "space_group": "F-43m", "property": "magnetocrystalline anisotropy and orbital moments", "method": {"name": "r²SCAN with spin–orbit coupling, by second variation with a local stand-in for r²SCAN's exchange–correlation kernel in the spins' response", "program": "dft", "known_error": "We haven't tested its orbital moments against measurements."}, "notes": ["Orbital moments are means over a site's atoms, within atomic spheres, in second variation, and positive where parallel to the atom's spin.", "The finest k-mesh has 432 points, with 58 empty bands and a smearing of 0.1 eV.", "The remaining notes are on the crystal's structure and ground state.", "r²SCAN puts the magnetic metals Cr, Fe and Co too low in energy beside many of their compounds, so one that has been made can seem unstable, most of all where that element is among its competing phases.", "r²SCAN can give a metal moments that are too large, or that the real one lacks, and can choose the wrong order."], "values": {"anisotropy_constant_MJ_per_m3": null, "spin_magnetisation_T": 1.26, "orbital_moments_μB": {"spins along a": {"Sc": -0.004, "Fe": 0.036}}}, "structure": {"cell": {"a": 6.929}, "sites": [["Sc", "4a", 0, 0, 0], ["Fe", "16e", 0.6256, 0.6256, 0.6256], ["Zn", "4c", 0.25, 0.25, 0.25]], "relaxed_in": "r²SCAN", "starting_structure": "a calculated one from the Alexandria database"}, "ground_state": {"method": "r²SCAN", "program": "dft", "energy_above_hull_meV_per_atom": 113, "magnetic_order": "ferromagnetic"}, "notes_on_the_results": {"notes": ["Spin–orbit coupling is added to the collinear state by second variation. In r²SCAN the spin moments within atomic spheres are Sc −0.50, Fe 2.60, Zn −0.13 μB.", "The crystal and its order are cubic, so to second order in the coupling no direction is favoured. The fourth-order constant that is left isn't calculated. In a metal it is usually some hundredths of a MJ/m³, but can be much more where an atom has a large orbital moment."]}, "run_times": {"this_property": ["r²SCAN single point with force-theorem magnetic anisotropy (6 atoms, 432 k-points, spin-polarised): 46 s on 4 vCPUs (Intel Xeon)."]}}